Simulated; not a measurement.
{"material": "amorphous SiO₂/largely crystalline HfO₂ with an oxide layer of Tl, at 3.6×10¹⁴ cations/cm²", "family": "thinner and thicker dipole layers between amorphous silica and largely crystalline hafnia", "design": {"dopant": "Tl", "codopant": null, "share": 50, "cations": 4}, "added_cations_1e14_per_cm2": {"Tl": 3.63}, "method": "Learned potentials made this structure. NEP89 quenched the two films, and PET-MAD relaxed them, and then, with every mass set to 25 u, melted the middle of the stack at 5000 K, held it at 3200 K for 4.5 ps, cooled it to 1400 K in 9 ps and then to 100 K, and relaxed it. r²SCAN at 500 eV (PAW, Γ point, dipole correction) then relaxed it for up to 12 steps, towards 0.12 eV/Å. Atoms tagged 0 stayed where the potentials put them, and those tagged 2 moved as one body. The undoped stacks' and crystalline oxides' values were calculated beforehand in the DFT code, with the same PAW files. A threshold shift is the vacuum step of a blank, which is the same stack with a layer of HfO₂, less this stack's. The blank's layer has as many cations as this one. What HSE06 adds to the blank is taken from a blank with eight. No cell was tested for whether bonds still join the silica to the hafnia.", "check_against_measurements": "At this dose the method failed its check. With La, Al and Y, mean shifts from the blank were 0.165 V off, where predicting no shift gives 0.166, though the three came out in the measured order. From the stack with no layer, which wasn't the check's zero, they were 0.05 V off. The measured values were interpolated or scaled from other doses, and the other elements and quantities are unchecked at this one. No measured shift was compared for Tl.", "limits": "There is no silicon channel, gate metal or fixed charge, and the layer was put at the interface by hand. The potentials have no explicit long-range electrostatics. PET-MAD's energies favour large dipoles more than r²SCAN's do, so it probably exaggerates differences between layers. The slab's free faces can set its gap. The melt's height is fixed by an assumed volume for each oxide, which the added thickness mostly repeats.", "note": "This is one small glass. Its step scatters from glass to glass by 0.6 to 1.2 V, depending on the layer, so only the mean of many is a prediction. A state's shares are as the DFT code divides it among the atoms, and another division would give other shares.", "zero_of_the_shifts": "The blank only adds HfO₂ to HfO₂, which should shift nothing, yet its vacuum step lies 0.21 ± 0.05 V from that of the stack with no layer, for an unknown cause. So the zero of these shifts is unsure by about that much, and those from the blank were mostly more negative than the measured ones.", "threshold_shift_of_all_cells_V": {"mean": -0.675, "standard_error": 0.078, "cells": 127, "mean_from_the_stack_with_no_layer": -0.463}, "r2SCAN": {"vacuum_step_hafnia_less_silica_eV": -1.569, "slab_gap_eV": 3.569, "highest_filled_state_shares": {"O": 0.56, "Si": 0.02, "Hf": 0.03, "Tl": 0.39}, "lowest_empty_state_shares": {"O": 0.4, "Si": 0.02, "Hf": 0.52, "Tl": 0.06}, "threshold_shift_V": -0.422, "largest_force_left_eV_per_angstrom": 0.073, "dopants": {"Tl": {"effective_coordination_number": 4.43, "oxygen_bond_angstrom": 2.726, "share_of_its_oxygens_on_Si": 0.53, "share_of_its_oxygens_on_Hf": 0.79}}, "Si_O_Si_bridges": 42, "oxygens_on_one_Si": 12, "O_O_bonds": 0}, "structure_from_the_learned_potentials": {"cell_angstrom": [10.5, 10.5, 28.0], "elements": "O O O Si O O O Si Si Si O O O O Si O O O O O O O O O O Si Si O O O Si Si O Si O O Si O O O Si Si Si O Si O O Si O O O O O O O O Si O Si O O Si Si O Si O Si Si O Si O O O Hf O O Hf O O Hf O O O Hf O O Hf Hf Hf O O Hf Hf O O O Hf Hf O O O O O O O Hf O Hf Hf Hf O O O O O O O Hf O O Hf O O Hf O Hf O O O Hf Hf O Hf O O O O O O O O Hf Hf O Tl Tl Tl Tl O O", "tags": "100111011010110110000010100110101110001000001010011100100010110000110111221221111112122221112211212222122111121212221111221121111111212112222121111111", "positions_angstrom": [[7.559, 6.448, 13.988], [8.244, 7.063, 5.144], [1.873, 1.411, 6.963], [1.919, 3.385, 11.39], [0.792, 7.351, 12.348], [2.244, 6.364, 10.175], [1.326, 9.439, 7.233], [6.731, 6.969, 12.756], [9.825, 2.631, 9.668], [7.905, 9.722, 8.44], [1.77, 1.014, 16.131], [9.821, 8.393, 6.422], [5.057, 8.563, 11.023], [3.804, 0.782, 11.367], [4.308, 3.884, 6.353], [10.439, 2.826, 15.452], [5.613, 3.668, 10.131], [9.495, 9.501, 8.769], [7.973, 9.884, 5.229], [5.726, 4.216, 5.629], [7.394, 2.097, 5.497], [3.8, 10.243, 7.458], [0.554, 0.495, 13.851], [7.485, 3.846, 7.546], [7.302, 5.632, 9.452], [7.238, 3.66, 5.933], [0.405, 1.994, 6.713], [0.709, 2.672, 10.592], [5.996, 5.958, 11.695], [1.698, 5.361, 7.699], [3.962, 1.618, 12.787], [2.68, 9.256, 8.08], [3.062, 3.813, 10.332], [2.69, 10.181, 11.083], [7.613, 4.008, 11.684], [7.784, 0.582, 7.559], [1.443, 4.853, 6.169], [3.001, 4.612, 5.658], [2.618, 2.598, 12.648], [8.394, 4.509, 5.154], [8.338, 4.94, 8.404], [3.43, 1.327, 7.353], [1.965, 6.646, 8.639], [0.536, 7.417, 8.696], [6.55, 9.282, 11.183], [4.382, 4.26, 7.957], [9.407, 4.192, 9.379], [0.031, 8.687, 7.825], [7.431, 8.528, 7.401], [2.652, 9.586, 9.635], [3.342, 6.557, 12.387], [1.165, 10.347, 11.501], [0.649, 3.451, 6.076], [0.347, 5.81, 5.366], [6.968, 9.689, 9.7], [4.195, 2.248, 6.266], [9.213, 5.822, 5.681], [9.158, 5.789, 7.308], [4.226, 7.893, 12.256], [9.852, 1.128, 5.833], [3.027, 9.046, 12.334], [0.462, 1.268, 15.25], [8.248, 0.815, 6.005], [3.086, 7.684, 8.02], [8.273, 8.459, 5.986], [10.147, 2.132, 8.108], [1.86, 6.292, 11.74], [4.231, 3.394, 9.317], [3.798, 1.894, 8.825], [6.635, 4.82, 10.714], [8.699, 1.836, 10.517], [1.374, 4.783, 12.053], [9.186, 1.098, 20.58], [5.262, 9.935, 21.281], [7.631, 8.683, 17.792], [3.988, 2.792, 22.478], [5.461, 6.255, 20.968], [2.491, 9.016, 17.548], [9.534, 7.96, 20.065], [3.098, 5.238, 18.694], [1.923, 8.687, 14.923], [10.092, 5.633, 18.618], [7.512, 0.776, 17.17], [2.882, 7.818, 22.225], [4.403, 1.019, 16.937], [1.094, 4.468, 20.785], [5.355, 2.722, 20.938], [7.816, 1.055, 22.116], [0.424, 6.464, 20.768], [7.488, 8.125, 11.876], [10.385, 10.328, 18.641], [7.293, 2.037, 12.104], [2.642, 4.471, 22.087], [3.442, 9.773, 22.673], [8.829, 3.77, 20.231], [5.29, 9.597, 19.145], [0.023, 2.666, 21.045], [9.139, 9.828, 17.301], [6.061, 8.204, 21.77], [6.91, 6.043, 22.465], [3.848, 4.375, 20.442], [6.376, 4.441, 20.561], [4.902, 6.254, 18.849], [8.776, 9.576, 22.078], [1.187, 8.413, 21.315], [0.22, 4.326, 17.169], [9.584, 0.519, 15.784], [8.28, 2.252, 15.869], [7.438, 3.881, 18.481], [8.037, 7.677, 21.639], [7.297, 6.872, 19.972], [9.184, 2.725, 22.598], [9.117, 3.108, 17.629], [1.511, 2.801, 22.65], [1.612, 6.226, 22.529], [1.166, 0.809, 21.11], [4.819, 8.853, 16.445], [1.451, 7.493, 16.499], [6.648, 0.085, 12.094], [1.948, 6.588, 19.373], [10.273, 9.905, 20.516], [3.915, 7.845, 20.566], [8.031, 2.138, 13.904], [3.314, 10.187, 15.901], [6.199, 0.112, 22.856], [5.824, 0.795, 18.221], [6.798, 3.318, 16.535], [5.741, 2.71, 18.85], [5.351, 2.401, 12.748], [4.185, 8.107, 18.215], [8.564, 7.021, 18.377], [3.787, 0.643, 14.102], [7.948, 4.369, 21.963], [7.478, 5.598, 17.577], [6.479, 0.994, 20.551], [0.644, 5.747, 15.9], [3.135, 6.497, 17.035], [6.709, 2.808, 22.446], [9.34, 6.101, 21.976], [3.865, 0.996, 20.602], [4.067, 6.083, 22.487], [1.073, 9.221, 13.118], [2.741, 1.191, 22.249], [1.963, 3.8, 17.852], [3.622, 3.102, 15.755], [6.784, 9.347, 14.908], [5.8, 5.658, 15.651], [9.472, 4.882, 13.482], [5.363, 7.754, 13.411], [10.057, 8.039, 17.042]]}, "structure_after_r2SCAN": {"cell_angstrom": [10.5, 10.5, 28.0], "elements": "O O O Si O O O Si Si Si O O O O Si O O O O O O O O O O Si Si O O O Si Si O Si O O Si O O O Si Si Si O Si O O Si O O O O O O O O Si O Si O O Si Si O Si O Si Si O Si O O O Hf O O Hf O O Hf O O O Hf O O Hf Hf Hf O O Hf Hf O O O Hf Hf O O O O O O O Hf O Hf Hf Hf O O O O O O O Hf O O Hf O O Hf O Hf O O O Hf Hf O Hf O O O O O O O O Hf Hf O Tl Tl Tl Tl O O", "tags": "100111011010110110000010100110101110001000001010011100100010110000110111221221111112122221112211212222122111121212221111221121111111212112222121111111", "positions_angstrom": [[7.418, 6.422, 14.01], [8.244, 7.063, 5.144], [1.873, 1.411, 6.963], [1.881, 3.442, 11.365], [0.726, 7.442, 12.273], [2.264, 6.397, 10.174], [1.326, 9.439, 7.233], [6.626, 6.985, 12.775], [9.806, 2.64, 9.662], [7.905, 9.722, 8.44], [1.586, 1.207, 16.022], [9.821, 8.393, 6.422], [4.994, 8.635, 11.057], [3.76, 0.841, 11.358], [4.308, 3.884, 6.353], [10.246, 2.997, 15.407], [5.596, 3.682, 10.132], [9.495, 9.501, 8.769], [7.973, 9.884, 5.229], [5.726, 4.216, 5.629], [7.394, 2.097, 5.497], [3.8, 10.243, 7.458], [0.317, 0.592, 13.802], [7.485, 3.846, 7.546], [7.293, 5.645, 9.44], [7.238, 3.66, 5.933], [0.405, 1.994, 6.713], [0.686, 2.705, 10.58], [5.929, 5.989, 11.672], [1.698, 5.361, 7.699], [3.902, 1.684, 12.772], [2.68, 9.256, 8.08], [3.037, 3.837, 10.307], [2.653, 10.238, 11.073], [7.588, 4.06, 11.673], [7.784, 0.582, 7.559], [1.443, 4.853, 6.169], [3.001, 4.612, 5.658], [2.564, 2.666, 12.637], [8.394, 4.509, 5.154], [8.338, 4.94, 8.404], [3.43, 1.327, 7.353], [1.965, 6.646, 8.639], [0.536, 7.417, 8.696], [6.513, 9.312, 11.194], [4.382, 4.26, 7.957], [9.408, 4.205, 9.373], [0.031, 8.687, 7.825], [7.431, 8.528, 7.401], [2.626, 9.597, 9.64], [3.26, 6.643, 12.42], [1.128, 10.449, 11.474], [0.649, 3.451, 6.076], [0.347, 5.81, 5.366], [6.969, 9.655, 9.704], [4.195, 2.248, 6.266], [9.213, 5.822, 5.681], [9.158, 5.789, 7.308], [4.138, 7.982, 12.282], [9.852, 1.128, 5.833], [2.943, 9.132, 12.359], [0.246, 1.429, 15.175], [8.248, 0.815, 6.005], [3.086, 7.684, 8.02], [8.273, 8.459, 5.986], [10.147, 2.132, 8.108], [1.807, 6.362, 11.72], [4.218, 3.398, 9.316], [3.798, 1.894, 8.825], [6.602, 4.857, 10.702], [8.67, 1.861, 10.511], [1.331, 4.845, 12.017], [8.988, 1.34, 20.61], [5.064, 10.177, 21.311], [7.423, 8.878, 17.802], [3.79, 3.034, 22.509], [5.263, 6.498, 20.998], [2.254, 9.224, 17.528], [9.337, 8.194, 20.086], [2.885, 5.453, 18.724], [1.753, 8.847, 14.886], [9.928, 5.866, 18.587], [7.295, 0.968, 17.19], [2.684, 8.06, 22.255], [4.165, 1.236, 16.936], [0.896, 4.71, 20.816], [5.157, 2.964, 20.968], [7.617, 1.298, 22.147], [0.226, 6.706, 20.798], [7.41, 8.14, 11.916], [10.158, 10.562, 18.67], [7.24, 2.093, 12.104], [2.443, 4.713, 22.118], [3.244, 10.015, 22.704], [8.634, 4.011, 20.254], [5.057, 9.841, 19.16], [-0.175, 2.908, 21.075], [8.936, 10.036, 17.325], [5.863, 8.446, 21.8], [6.712, 6.285, 22.496], [3.65, 4.617, 20.473], [6.178, 4.683, 20.591], [4.679, 6.486, 18.875], [8.578, 9.818, 22.109], [0.989, 8.655, 21.346], [0.017, 4.545, 17.148], [9.407, 0.696, 15.805], [8.087, 2.425, 15.89], [7.251, 4.083, 18.499], [7.838, 7.919, 21.67], [7.103, 7.101, 20.009], [8.986, 2.967, 22.628], [8.927, 3.323, 17.623], [1.312, 3.043, 22.681], [1.414, 6.469, 22.559], [0.968, 1.051, 21.14], [4.609, 9.043, 16.489], [1.233, 7.693, 16.471], [6.635, 0.135, 12.071], [1.79, 6.828, 19.442], [10.075, 10.148, 20.547], [3.717, 8.087, 20.597], [7.899, 2.243, 13.924], [3.131, 10.36, 15.895], [6.001, 0.354, 22.886], [5.584, 1.027, 18.216], [6.611, 3.513, 16.543], [5.543, 2.932, 18.872], [5.296, 2.454, 12.722], [3.927, 8.326, 18.281], [8.362, 7.243, 18.408], [3.694, 0.73, 14.093], [7.75, 4.611, 21.994], [7.271, 5.809, 17.63], [6.281, 1.236, 20.582], [0.43, 5.949, 15.857], [2.892, 6.705, 17.074], [6.511, 3.05, 22.477], [9.142, 6.343, 22.006], [3.667, 1.238, 20.633], [3.868, 6.326, 22.517], [0.916, 9.327, 13.067], [2.543, 1.434, 22.279], [1.747, 4.031, 17.846], [3.261, 3.293, 15.658], [6.601, 9.385, 15.03], [5.599, 5.751, 15.677], [9.422, 4.983, 13.414], [5.275, 7.798, 13.428], [9.857, 8.257, 17.046]]}, "run_times": ["melt and quench of 2 cells with the learned potential PET-MAD, 64 runs (150 atoms): 1,851 to 4,333 s each on 4 vCPUs (AMD EPYC, Intel Xeon).", "r²SCAN relaxation, 127 runs (150 atoms): 107 to 1,980 s each on 16 vCPUs (AMD EPYC, Intel Xeon).", "HSE06 single point, 4 runs (150 atoms): 478 to 861 s each on 16 vCPUs (AMD EPYC, Intel Xeon)."]}